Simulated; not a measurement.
{"formula": "Y3RuO7", "space_group": "C222_1", "property": "surface energy and band edges", "of": {"face": "(0 0 1)", "terminations": ["2 O, with YRu at 0.22 Å beneath it as cut", "Y2O3, with 2 O at 1.62 Å beneath it as cut"]}, "method": {"name": "r²SCAN on a slab, with HSE06 for the band edges that are marked so", "program": "dft"}, "notes": ["The cut breaks 15.5 Y–O (2.27 to 2.37 Å) and 2.6 Ru–O (1.97 Å) bonds per nm², for the two new faces together.", "The slab's two sides differ, so its energy and stress are their means, and any pair of numbers is in the order of the terminations.", "The slab is bare and stoichiometric. A learned potential (PET-OMat) chose its cut and starting positions, from which r²SCAN relaxed it, with its middle held.", "The remaining notes are on the crystal's structure and ground state.", "r²SCAN can choose the wrong magnetic order, or give one to a crystal that really has none."], "caution": "Some of these results are doubtful; see the notes after them.", "values": {"mean_surface_energy_J_per_m2": null, "ionisation_energy_eV": null, "electron_affinity_eV": null}, "structure": {"cell": {"a": 7.414, "b": 10.412, "c": 7.361}, "sites": [["Y", "4a", 0.0211, 0, 0], ["Y", "8c", 0.2329, 0.2682, 0.7542], ["Ru", "4a", 0.5002, 0, 0], ["O", "4b", 0, 0.1301, 0.25], ["O", "4b", 0, 0.5664, 0.25], ["O", "4b", 0, 0.8622, 0.25], ["O", "8c", 0.1871, 0.3752, 0.0341], ["O", "8c", 0.2, 0.3773, 0.4739]], "relaxed_in": "r²SCAN", "starting_structure": "a calculated one from the Alexandria database", "slab": {"atoms": 66, "thickness_A": 22.1, "surface_cell": {"a": 6.39, "b": 6.39, "gamma": 109.1}}}, "ground_state": {"method": "r²SCAN", "program": "dft", "energy_above_hull_meV_per_atom": 0, "magnetic_order": "antiferromagnetic"}, "notes_on_the_results": {"notes": ["The slab, or the cell that it's set against, may not have kept the crystal's state of spins and orbitals, since the slab has under a quarter of that cell's gap. So its figures are unreliable, and none is given as a value.", "The remaining notes are on the crystal's structure and ground state.", "Without a U, the gap in r²SCAN of a compound with moments on an open d shell can be several times too narrow.", "The ground state leaves out spin–orbit coupling, which is strong on Ru, and can change or remove the moments, and with them the order and any gap."], "on_the_method": {"known_error": "None applies, since it gives no value."}}, "run_times": {"this_property": ["The learned potential PET-OMat, first guess at the structure, which DFT may not use (22 atoms): 12 s on 4 vCPUs (AMD EPYC).", "The learned potential PET-OMat, screening and relaxations of candidate slabs, 4 runs: from 1.9 min (at most 200 atoms, 1 face) to 7.9 min (at most 96 atoms, 13 faces) on 16 vCPUs (AMD EPYC), summing to 17 min.", "r²SCAN relaxation in a fixed cell, 5 runs (spin-polarised, cell with vacuum): from 72 s (44 atoms, 9 k-points, 6 steps) to 4.8 min (132 atoms, 6 k-points, 6 steps) on 16 vCPUs (AMD EPYC), summing to 13 min.", "r²SCAN relaxation in a fixed cell (44 atoms, 9 k-points, spin-polarised, cell with vacuum, 8 steps): 7 s on one H100 GPU.", "r²SCAN single point, 17 runs (spin-polarised): from 12 s (22 atoms, 48 k-points) to 5.9 min (44 atoms, 440 k-points) on 16 vCPUs, summing to 35 min.", "r²SCAN single point, 2 runs (22 atoms, spin-polarised): 91 s (120 k-points) and 1.8 min (144 k-points) on 4 vCPUs.", "r²SCAN single point (132 atoms, 40 k-points, spin-polarised, cell with vacuum): 49 min on 32 vCPUs (Intel Xeon).", "r²SCAN single point with band energies, 3 runs (spin-polarised, cell with vacuum): from 2.4 min (66 atoms, 20 k-points, bands at 20 k-points) to 7.9 min (132 atoms, 12 k-points, bands at 14 k-points) on 16 vCPUs (AMD EPYC), summing to 13 min.", "r²SCAN single point with band energies (22 atoms, 36 k-points, bands at 1 k-point, spin-polarised): 21 s on 4 vCPUs (AMD EPYC).", "HSE06 single point with band energies (22 atoms, 36 k-points, bands at 2 k-points, spin-polarised): 92 s on 16 vCPUs (AMD EPYC).", "HSE06 single point, unfinished (88 atoms, 6 k-points, spin-polarised, cell with vacuum): 5.0 h on 32 vCPUs (AMD EPYC).", "HSE06 single point, 2 runs (44 atoms, 9 k-points, spin-polarised, cell with vacuum): 30 to 44 min each on 16 vCPUs (AMD EPYC).", "Together these used 227 vCPU-hours and 7 s of an H100.", "These runs were for 4 cuts of its faces together."]}}